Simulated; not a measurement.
{"title": "Co-reactant's ligand exchange, on hydroxylated rutile SnO₂(110), with 4.7 terminal OH and 4.7 bridging OH per nm²: first SnBr₄ binds at O–H and loses Br as HBr; and in this step H₂O replaces the grafted group's Br with OH, releasing HBr", "sort": "co-reactant's ligand exchange", "process": "Steps of this sort occur in a co-reactant's half-cycle of atomic layer deposition. These molecules and this surface are one of many combinations that were calculated for comparison, and need not be a working process.", "equation": "O–SnBr₃* + H₂O → O–SnBr₂(OH)* + HBr", "notation": "A star marks what is bound to the surface. The atoms before a grafted atom count the surface's hydrogens that its ligands have taken, and it may be bonded to more.", "surface": "hydroxylated rutile SnO₂(110), with 4.7 terminal OH and 4.7 bridging OH per nm², carrying the product of O–H* + SnBr₄ → O–SnBr₃* + HBr. Its Sn atom is bonded to one O and one OH of the face's own", "molecules": ["SnBr₄, tin tetrabromide", "H₂O, water", "HBr, hydrogen bromide"], "series": [{"series": "on several surfaces: first SnBr₄ binds at X–H and loses Br as HBr; and in this step H₂O replaces the grafted group's Br with OH, releasing HBr", "what_changes": "the surface", "here": "hydroxylated rutile SnO₂(110), with 4.7 terminal OH and 4.7 bridging OH per nm²"}, {"series": "on hydroxylated rutile SnO₂(110), with 4.7 terminal OH and 4.7 bridging OH per nm²: first SnL₄ binds at O–H and loses L as HL; and in this step H₂O replaces the grafted group's L with OH, releasing HL", "what_changes": "the ligand L", "here": "Br"}], "method": {"slab": "The slab was cut from the bulk crystal, with 4 trilayers, of which the lowest 2 are held. Water was split on it, at places that were sought with the learned potential PET-MAD and ranked in r²SCAN+rVV10. Its back has the same ending, which is held too. The cell has r²SCAN+rVV10's own lattice constants. Binding on this face changes with the number of layers. On the bare slab, split water is bound about 0.1 eV (6%) more weakly than with five or six. For this record DFT relaxed all but the 90 held atoms of the slab's 183 (Sn₄₉H₂₃O₁₀₈Br₃), in a periodic cell of 11.71 by 11.71 Å at 70° (1.29 nm²) that is 32.5 Å high.", "dft": "Plane-wave PAW DFT in our DFT code, with a cutoff of 540 eV (around which the plane waves fade out), the Γ point alone, Gaussian smearing of 0.01 eV and a dipole correction. Each gas is one molecule in a box, at the same cutoff. Structures were converged on r²SCAN+rVV10's own forces, to 0.03 eV/Å unless a doubt says otherwise, by our optimiser, in which a learned potential only chooses the next point. Each energy is then a single point with a search for lower electronic states, magnetic ones included. The values in HSE06-D3(BJ), rev-vdW-DF2, RPBE and ωB97M-V are such single points on r²SCAN+rVV10's structures, and not those methods' own minima or saddles. RPBE has no dispersion term, so can put a state that dispersion binds, as it does a large adsorbed molecule, far too high.", "search": "Paths were searched with the potential PET-MAD (PET-MAD-S 1.6, learned from r²SCAN without spin), with D3(BJ) added. From 10 choices of reacting atoms it relaxed 205 poses with the bonds half made, tried to climb from 41 of them to saddles, and drove the bonds from 20 other starts, and found 15 paths, repeats included. The choices were of these sorts: at the grafted Sn, with the molecule's hydrogen going straight to the Br; at the grafted Sn, with the molecule's proton passed on by an OH bonded to two Sn; at the grafted Sn, with the molecule's proton passed on by an OH bonded to one Sn. A second learned potential made 153 further searches for saddles and relaxed 200 poses of the adsorbed gas. The path that is given began as the second potential's proposal. 6 of the lowest paths were then tried in DFT. The record gives one that runs downhill from the gas if there is one, and otherwise the lowest, preferring those without side reactions. Each saddle has a negative curvature in DFT, and was followed down on both sides. A lower path, or another reaction altogether, may exist. Any barrier between the gas and the path's start wasn't searched for in DFT.", "zero_point_terms": "They are harmonic, from the vibrations of 10 atoms at and around the reacting bonds, with all the others held. Each is for r²SCAN+rVV10's own states, and needn't suit a method whose value is between others.", "warnings": "The optimiser's points go through the program's interface for dynamics, which can warn of a trajectory's energy whenever the search jumps to an unrelated structure. A real change of electronic state at a given structure shows against its single point, and is then listed as a doubt."}, "known_errors": ["This sort of step missed our check against measurements. Against 4 measured apparent activation energies, of silanes with silica's OH and of water with Al–CH₃, with zero-point terms added, r²SCAN+rVV10 was off by 0.27 eV on average (31% of their mean size), and too low in 2. On the same structures the error was 0.26 eV (30%) in HSE06-D3(BJ), 0.28 eV (33%) in rev-vdW-DF2, 0.48 eV (56%) in RPBE. Of 5 differences over 0.3 eV between those cases, r²SCAN+rVV10 had the right sign in 3, and was off by 0.45 eV (55%) on average. One reference was measured in supercritical CO₂, and one is our slope through two measured rates. No barrier of a metal precursor, or on a nitride, was checked. As a rough test of energies, one molecule's ligand exchanges in r²SCAN+rVV10 released this share of a whole cycle's measured heat, which includes the film's condensation: 72% for Al₂O₃.", "In 97 random steps of this kind, searched with one potential, a second search with twice the tries found a path more than 0.1 eV lower, or one with no barrier, in 16, where barriers averaged 0.9 eV. Three slower ones hadn't ended, and neither search can find a mechanism that wasn't among its routes.", "On our structures, mostly of non-metals, VASP's single points repeated 133 of r²SCAN+rVV10's barriers to 0.008 eV on average (1% of their mean size), and 159 reaction energies to 0.012 eV (1%). A finer k-mesh moved such values by under 0.01 eV on average (under 1%), and by 0.17 eV at most.", "Energies are electronic ones, extrapolated to no smearing, with no zero-point, thermal or entropy terms and no spin–orbit coupling. They hold for this slab and coverage, and the slab's size wasn't varied for this case."], "reacting_bonds": {"site_and_mechanism": "at the grafted Sn, with the molecule's hydrogen going straight to the Br", "bonds_to_form": ["H185–Br181", "Sn180–O184"], "bonds_to_break": ["O184–H185"], "bonds_free_to_break_or_stay": ["Sn180–Br181"]}, "outcome": "One saddle was found on the path. The path's largest rise is from the adsorbed complex to the products apart.", "values": [{"quantity": "barrier", "definition": "The energy of the saddle less that of the adsorbed complex. The path itself starts 0.27 eV above the latter, and no barrier between those two was calculated.", "eV": {"r²SCAN+rVV10": 0.9, "HSE06-D3(BJ)": 1.05, "rev-vdW-DF2": 0.93, "RPBE": 0.88, "ωB97M-V": 0.99}, "agreement": "The slab's 4 methods with dispersion span 0.15 eV, or 17% of r²SCAN+rVV10's value.", "zero_point_term_to_add_eV": {"r²SCAN+rVV10": -0.14}}, {"quantity": "saddle's energy from the gas", "definition": "The energy of the saddle less that of the reactants apart. It's negative where the saddle lies below the gas's level.", "eV": {"r²SCAN+rVV10": 0.19, "HSE06-D3(BJ)": 0.37, "rev-vdW-DF2": 0.29, "RPBE": 0.7, "ωB97M-V": 0.38}, "agreement": "The slab's 4 methods with dispersion agree on the sign, and span 0.19 eV, or 100% of r²SCAN+rVV10's value. RPBE, without dispersion, has the same sign as r²SCAN+rVV10.", "zero_point_term_to_add_eV": {"r²SCAN+rVV10": -0.03}}, {"quantity": "reverse barrier", "definition": "The energy of the saddle less that of the path's end.", "eV": {"r²SCAN+rVV10": 0.04, "HSE06-D3(BJ)": 0.1, "rev-vdW-DF2": 0.07, "RPBE": 0.2, "ωB97M-V": 0.15}, "agreement": "The slab's 4 methods with dispersion span 0.11 eV.", "zero_point_term_to_add_eV": {"r²SCAN+rVV10": -0.03}}, {"quantity": "largest rise", "definition": "Each method's own largest rise from one state to a later one, between the reactants and the products, among the states that it calculated. In r²SCAN+rVV10 it's from the adsorbed complex to the products apart.", "eV": {"r²SCAN+rVV10": 1.17, "HSE06-D3(BJ)": 1.28, "rev-vdW-DF2": 1.13, "RPBE": 0.88, "ωB97M-V": 1.1}, "agreement": "The slab's 4 methods with dispersion span 0.18 eV, or 15% of r²SCAN+rVV10's value.", "zero_point_term_to_add_eV": {"r²SCAN+rVV10": -0.15}}, {"quantity": "adsorption energy", "definition": "The energy of the adsorbed complex less that of the reactants apart. It's negative where the gas binds, before it reacts. Only places near the reacting sites were searched.", "eV": {"r²SCAN+rVV10": -0.71, "HSE06-D3(BJ)": -0.67, "rev-vdW-DF2": -0.64, "RPBE": -0.19, "ωB97M-V": -0.6}, "agreement": "The slab's 4 methods with dispersion agree on the sign, and span 0.11 eV, or 15% of r²SCAN+rVV10's value. RPBE, without dispersion, has the same sign as r²SCAN+rVV10.", "zero_point_term_to_add_eV": {"r²SCAN+rVV10": 0.11}}, {"quantity": "reaction energy", "definition": "The energy of the products apart less that of the reactants apart. It's negative where the step releases energy. The surface after was relaxed from this path's end, and may not be in its lowest form.", "eV": {"r²SCAN+rVV10": 0.46, "HSE06-D3(BJ)": 0.61, "rev-vdW-DF2": 0.48, "RPBE": 0.46, "ωB97M-V": 0.49}, "agreement": "The slab's 4 methods with dispersion agree on the sign, and span 0.15 eV, or 33% of r²SCAN+rVV10's value. RPBE, without dispersion, has the same sign as r²SCAN+rVV10.", "zero_point_term_to_add_eV": {"r²SCAN+rVV10": -0.05}}, {"quantity": "reaction energy before anything leaves", "definition": "The energy of the path's end less that of the reactants apart.", "eV": {"r²SCAN+rVV10": 0.15, "HSE06-D3(BJ)": 0.27, "rev-vdW-DF2": 0.22, "RPBE": 0.5, "ωB97M-V": 0.23}, "agreement": "The slab's 4 methods with dispersion agree on the sign, and span 0.12 eV, or 80% of r²SCAN+rVV10's value. RPBE, without dispersion, has the same sign as r²SCAN+rVV10.", "zero_point_term_to_add_eV": {"r²SCAN+rVV10": 0.0}}, {"quantity": "desorption energy of what leaves", "definition": "The energy of the products apart less that of the path's end. It includes the surface's relaxation afterwards, and no barrier to it was searched for.", "eV": {"r²SCAN+rVV10": 0.31, "HSE06-D3(BJ)": 0.34, "rev-vdW-DF2": 0.27, "RPBE": -0.04, "ωB97M-V": 0.26}, "agreement": "The slab's 4 methods with dispersion agree on the sign, and span 0.08 eV, or 26% of r²SCAN+rVV10's value. RPBE, without dispersion, has the opposite sign to r²SCAN+rVV10.", "zero_point_term_to_add_eV": {"r²SCAN+rVV10": -0.04}}], "rate_constants": {"about": "log₁₀ of rates in s⁻¹ over one saddle at one site, by harmonic transition-state theory. Each takes its method's energies, and r²SCAN+rVV10's quantum vibrations of the atoms that the zero-point terms cover, with those under 50 cm⁻¹ raised to that. The spread is that of the methods with dispersion. It isn't the whole error, since tunnelling, other paths, anharmonic motion and the other atoms' entropy are left out. None is given where a barrier is too low for the theory, or from a molecule that the method binds by under 3kT. They haven't been checked against measurements, and aren't rates of growth or etching.", "tables": [{"of": "From the gas over the saddle. It's for a free site and an ideal gas at 1 Torr, and holds while adsorbed molecules mostly desorb again. None is given where they would mostly fill the site. The products lie above this saddle, so the whole step can be far slower.", "rates": [{"celsius": 100, "log10_per_second": {"r²SCAN+rVV10": 0.0, "HSE06-D3(BJ)": -2.5, "rev-vdW-DF2": -1.3, "RPBE": -6.9, "ωB97M-V": -2.6}, "spread_in_decades": 2.6}, {"celsius": 200, "log10_per_second": {"r²SCAN+rVV10": 0.3, "HSE06-D3(BJ)": -1.6, "rev-vdW-DF2": -0.7, "RPBE": -5.1, "ωB97M-V": -1.7}, "spread_in_decades": 2.0}, {"celsius": 300, "log10_per_second": {"r²SCAN+rVV10": 0.5, "HSE06-D3(BJ)": -1.1, "rev-vdW-DF2": -0.3, "RPBE": -3.9, "ωB97M-V": -1.1}, "spread_in_decades": 1.6}, {"celsius": 400, "log10_per_second": {"r²SCAN+rVV10": 0.7, "HSE06-D3(BJ)": -0.6, "rev-vdW-DF2": 0.0, "RPBE": -3.0, "ωB97M-V": -0.7}, "spread_in_decades": 1.4}]}, {"of": "From the adsorbed complex over the saddle. The molecule can desorb instead, so this doesn't rank gases by how readily they react. The products lie above this saddle, so the whole step can be far slower.", "rates": [{"celsius": 100, "log10_per_second": {"r²SCAN+rVV10": 2.0, "HSE06-D3(BJ)": 0.1, "rev-vdW-DF2": 1.7, "RPBE": null, "ωB97M-V": 0.9}, "spread_in_decades": 1.9}, {"celsius": 200, "log10_per_second": {"r²SCAN+rVV10": 4.2, "HSE06-D3(BJ)": 2.7, "rev-vdW-DF2": 3.9, "RPBE": null, "ωB97M-V": 3.3}, "spread_in_decades": 1.5}, {"celsius": 300, "log10_per_second": {"r²SCAN+rVV10": 5.7, "HSE06-D3(BJ)": 4.4, "rev-vdW-DF2": 5.4, "RPBE": null, "ωB97M-V": 4.9}, "spread_in_decades": 1.3}, {"celsius": 400, "log10_per_second": {"r²SCAN+rVV10": 6.7, "HSE06-D3(BJ)": 5.6, "rev-vdW-DF2": 6.5, "RPBE": null, "ωB97M-V": 6.0}, "spread_in_decades": 1.1}]}, {"of": "Backwards from the path's end over the saddle. The molecule can desorb instead, so this doesn't rank gases by how readily they react.", "rates": [{"celsius": 100, "log10_per_second": {"r²SCAN+rVV10": null, "HSE06-D3(BJ)": 11.2, "rev-vdW-DF2": 11.6, "RPBE": null, "ωB97M-V": 10.5}}, {"celsius": 200, "log10_per_second": {"r²SCAN+rVV10": null, "HSE06-D3(BJ)": 11.4, "rev-vdW-DF2": 11.7, "RPBE": null, "ωB97M-V": 10.8}}, {"celsius": 300, "log10_per_second": {"r²SCAN+rVV10": null, "HSE06-D3(BJ)": 11.5, "rev-vdW-DF2": 11.8, "RPBE": null, "ωB97M-V": 11.0}}, {"celsius": 400, "log10_per_second": {"r²SCAN+rVV10": null, "HSE06-D3(BJ)": 11.6, "rev-vdW-DF2": 11.8, "RPBE": null, "ωB97M-V": 11.2}}]}]}, "notes": ["A separate search over sites and conformers found no product of this equation alone that lies more than 0.05 eV below this path's."], "states": {"about": "All of these are r²SCAN+rVV10's, unless a key names another method. An atom's number is its place in the cell, and a bonded neighbour is any atom within about 1.3 times the sum of the covalent radii, which at a saddle can be a mere contact. Energies count from the surface before the step, with any arriving gas far away. An imaginary wavenumber is from DFT's curvature along a direction that the optimiser's model gave, so its size is a lower limit. Stiff vibrations are the harmonic ones above 1300 cm⁻¹, of the atoms around the reacting bonds alone. A slab's gap and edges are those of the whole thin slab at its k-points, surface states and underside included, so they aren't the material's own. Where a molecule has no bound empty level, its LUMO is a state of its box. The dipole is the whole cell's, and is positive where its positive end is on top.", "in_order": [{"state": "the surface before the step", "is": "a minimum", "lengths_Å": {"Sn180–Br181": 2.52}, "stiff_vibrations_per_cm": [3701], "bonded_neighbours_Å": {"Sn180": "O173 1.96, O171 2.27, Br182 2.48, Br181 2.52, Br183 2.53", "Br181": "Sn180 2.52"}, "bader_charges_e": {"Sn180": 2.06, "Br181": -0.5}, "gap_eV": {"r²SCAN+rVV10": 1.46, "HSE06-D3(BJ)": 2.19}, "band_edges_from_the_vacuum_eV": {"r²SCAN+rVV10": {"highest_filled": -7.4, "lowest_empty": -5.94}, "HSE06-D3(BJ)": {"highest_filled": -7.94, "lowest_empty": -5.75}}, "dipole_e_Å": -0.53}, {"state": "the arriving gas", "is": "a molecule of H₂O", "lengths_Å": {"O184–H185": 0.96}, "stiff_vibrations_per_cm": [1642, 3811, 3913], "bonded_neighbours_Å": {"O184": "H185 0.96, H186 0.96", "H185": "O184 0.96"}, "bader_charges_e": {"O184": -1.13, "H185": 0.57}, "homo_lumo_gap_eV": {"r²SCAN+rVV10": 7.22, "HSE06-D3(BJ)": 7.97}}, {"state": "the adsorbed complex", "is": "a minimum off the path, the lowest that was found with the gas whole, which may lie at another site", "energy_eV": -0.71, "lengths_Å": {"O184–H185": 0.99, "O184–H178": 1.54, "H185–O172": 1.69}, "stiff_vibrations_per_cm": [1356, 1622, 2704, 3313, 3841], "bonded_neighbours_Å": {"O172": "H176 0.98, Sn143 2.03", "H178": "O171 1.02", "O184": "H186 0.96, H185 0.99", "H185": "O184 0.99"}, "bader_charges_e": {"O172": -1.25, "H178": 0.65, "O184": -1.21, "H185": 0.64, "sum over the atoms from the gas": 0.02}, "gap_eV": {"r²SCAN+rVV10": 1.24, "HSE06-D3(BJ)": 1.95}, "dipole_e_Å": -0.64}, {"state": "the path's start", "is": "a minimum", "energy_eV": -0.44, "lengths_Å": {"H185–Br181": 2.49, "Sn180–O184": 2.6, "O184–H185": 0.97, "Sn180–Br181": 2.58}}, {"state": "the saddle", "is": "a saddle", "energy_eV": 0.19, "lengths_Å": {"H185–Br181": 1.58, "Sn180–O184": 2.11, "O184–H185": 1.38, "Sn180–Br181": 3.51}, "angles_deg": {"O184–H185–Br181": 164, "Sn180–Br181–H185": 44, "H185–O184–Sn180": 95, "Br181–Sn180–O184": 56}, "imaginary_wavenumber_per_cm": 147, "stiff_vibrations_per_cm": [3563, 3714], "bonded_neighbours_Å": {"Sn180": "O173 1.96, O184 2.11, O171 2.15, Br182 2.47, Br183 2.52", "Br181": "H185 1.58", "O184": "H186 0.97, Sn180 2.11", "H185": "Br181 1.58"}, "bader_charges_e": {"Sn180": 2.21, "Br181": -0.47, "O184": -1.2, "H185": 0.39}, "gap_eV": {"r²SCAN+rVV10": 1.39, "HSE06-D3(BJ)": 2.12}, "dipole_e_Å": -0.61}, {"state": "the path's end", "is": "a minimum", "energy_eV": 0.15, "lengths_Å": {"H185–Br181": 1.46, "Sn180–O184": 2.04, "O184–H185": 1.72, "Sn180–Br181": 4.64}, "stiff_vibrations_per_cm": [2087, 3615, 3736], "bonded_neighbours_Å": {"Sn180": "O173 1.96, O184 2.04, O171 2.17, Br182 2.47, Br183 2.53", "Br181": "H185 1.46", "O184": "H186 0.97, Sn180 2.04", "H185": "Br181 1.46"}, "bader_charges_e": {"Sn180": 2.22, "Br181": -0.29, "O184": -1.22, "H185": 0.25}, "gap_eV": {"r²SCAN+rVV10": 1.67, "HSE06-D3(BJ)": 2.41}, "dipole_e_Å": -0.52}, {"state": "the surface after the step", "is": "a minimum", "lengths_Å": {"Sn180–O184": 2.02}, "stiff_vibrations_per_cm": [3670, 3773], "bonded_neighbours_Å": {"Sn180": "O173 1.97, O184 2.02, O171 2.17, Br182 2.47, Br183 2.54", "O184": "H186 0.97, Sn180 2.02"}, "bader_charges_e": {"Sn180": 2.23, "O184": -1.22}, "gap_eV": {"r²SCAN+rVV10": 1.62, "HSE06-D3(BJ)": 2.37}, "band_edges_from_the_vacuum_eV": {"r²SCAN+rVV10": {"highest_filled": -7.34, "lowest_empty": -5.72}, "HSE06-D3(BJ)": {"highest_filled": -7.89, "lowest_empty": -5.52}}, "dipole_e_Å": -0.38}, {"state": "the leaving gas", "is": "a molecule of HBr", "lengths_Å": {"H185–Br181": 1.42}, "stiff_vibrations_per_cm": [2637], "bonded_neighbours_Å": {"Br181": "H185 1.42", "H185": "Br181 1.42"}, "bader_charges_e": {"Br181": -0.13, "H185": 0.13}, "homo_lumo_gap_eV": {"r²SCAN+rVV10": 6.8, "HSE06-D3(BJ)": 7.32}}]}, "structures": {"about": "Positions in Å of the reacting groups and the atoms that hold them, with the vacuum along +z. The slab is periodic in its plane, so two bonded atoms may be printed a cell apart. The minima and saddles are r²SCAN+rVV10's.", "the path's start": "O171 3.30 6.76 20.55; O173 5.46 8.70 20.46; Sn180 4.68 7.67 21.98; Br181 2.83 6.93 23.63; Br182 6.19 5.74 22.37; Br183 5.66 9.45 23.52; O184 2.81 9.48 21.93; H185 2.53 9.27 22.84; H186 3.20 10.37 21.94", "the saddle": "O171 3.29 6.63 20.54; O173 5.56 8.69 20.47; Sn180 4.60 7.70 21.86; Br181 1.73 6.48 23.49; Br182 5.67 5.59 22.56; Br183 5.37 9.18 23.76; O184 2.78 8.77 21.99; H185 2.12 7.81 22.74; H186 2.91 9.53 22.58", "the path's end": "O171 3.25 6.64 20.51; O173 5.54 8.66 20.46; Sn180 4.50 7.78 21.87; Br181 0.08 7.25 23.18; Br182 5.18 5.63 22.86; Br183 5.38 9.35 23.65; O184 2.67 8.69 22.04; H185 1.31 7.87 22.69; H186 2.76 9.44 22.65"}, "run_times": ["search for the lowest product with the learned potential PET-MAD and D3(BJ), 2 runs (185 to 186 atoms): 617 to 1,107 s each on 16 vCPUs (AMD EPYC, Intel Xeon).", "first guesses at the step's saddles with the learned potential PET-MAD and D3(BJ), 2 runs (185 to 186 atoms): 760 to 872 s each on 16 vCPUs (AMD EPYC).", "relaxations with a learned potential, and not DFT, 3 runs (183 to 186 atoms): 43 to 65 s each on one shared H100.", "checks of the proposed structures with the learned potential PET-MAD and D3(BJ), 3 runs (185 to 186 atoms): 64 to 346 s each on 8 vCPUs (AMD EPYC).", "r²SCAN+rVV10 relaxation in our DFT code, with the learned potential PET-MAD choosing the steps, 16 runs (180 to 186 atoms): 52 to 258 s each on 16 vCPUs (AMD EPYC, Intel Xeon).", "r²SCAN+rVV10 single point in our DFT code, with a search for lower electronic states, 19 runs (180 to 186 atoms): 80 to 382 s each on 16 vCPUs (AMD EPYC, Intel Xeon, Intel Xeon 6975P-C).", "r²SCAN+rVV10 relaxation of a molecule in our DFT code, with the learned potential PET-MAD choosing the steps, 3 runs (2 to 5 atoms): 12 to 16 s each on 8 vCPUs (AMD EPYC).", "r²SCAN+rVV10 single point of a molecule in our DFT code, with a search for lower electronic states, 3 runs (2 to 5 atoms): 15 to 19 s each on 8 vCPUs (AMD EPYC).", "search for the step's paths with the learned potential PET-MAD and D3(BJ) (186 atoms): 11,365 s on 16 vCPUs (AMD EPYC).", "searches for saddles and their ends with a learned potential, and not DFT, 3 runs (186 atoms): 32 to 647 s each on one shared H100.", "turning groups about their bonds, with no energies: 4 s on 4 vCPUs (AMD EPYC).", "r²SCAN+rVV10 search for saddles and their ends in our DFT code, with the learned potential PET-MAD choosing the steps (186 atoms): 2,645 s on 16 vCPUs (AMD EPYC).", "rev-vdW-DF2 single point of a molecule in our DFT code, with a search for lower electronic states, 2 runs (2 to 3 atoms): 11 to 18 s each on 8 vCPUs (AMD EPYC).", "RPBE single point of a molecule in our DFT code, with a search for lower electronic states, 2 runs (2 to 3 atoms): 6 to 18 s each on 8 vCPUs (AMD EPYC, Intel Xeon).", "HSE06-D3(BJ) single point of a molecule in our DFT code, with a search for lower electronic states, 2 runs (2 to 3 atoms): 12 to 35 s each on 8 vCPUs (AMD EPYC, Intel Xeon).", "ωB97M-V single point of a molecule in our DFT code, with a search for lower electronic states, 2 runs (2 to 3 atoms): 34 to 42 s each on 8 vCPUs (AMD EPYC).", "rev-vdW-DF2 single point in our DFT code, with a search for lower electronic states (183 atoms): 63 s on 16 vCPUs (AMD EPYC).", "RPBE single point in our DFT code, with a search for lower electronic states (183 atoms): 84 s on 16 vCPUs (AMD EPYC).", "HSE06-D3(BJ) single point in our DFT code, with a search for lower electronic states (183 atoms): 19 s on one H100.", "ωB97M-V single point in our DFT code, with a search for lower electronic states (183 atoms): 37 s on one H100.", "rev-vdW-DF2 single points on 4 structures in our DFT code, with a search for lower electronic states (186 atoms): 410 s on 16 vCPUs (Intel Xeon).", "RPBE single points on 4 structures in our DFT code, with a search for lower electronic states (186 atoms): 295 s on 16 vCPUs (AMD EPYC).", "HSE06-D3(BJ) single points on 4 structures in our DFT code, with a search for lower electronic states (186 atoms): 89 s on one H100.", "ωB97M-V single points on 4 structures in our DFT code, with a search for lower electronic states (186 atoms): 162 s on one H100.", "r²SCAN+rVV10 force constants by finite differences in our DFT code, 5 runs (183 to 186 atoms): 527 to 1,676 s each on 16 vCPUs (AMD EPYC, AMD EPYC 9755, Intel Xeon).", "r²SCAN+rVV10 force constants by finite differences in our DFT code, 2 runs (2 to 3 atoms): 35 to 70 s each on 8 vCPUs (AMD EPYC, Intel Xeon)."]}